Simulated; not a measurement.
{"formula": "Cu3O3F", "space_group": "P-1", "property": "band gap and magnetic moments under pressure", "method": {"name": "r²SCAN, from cells of slightly less and more volume with the shape and atoms relaxed, at 0 K", "program": "dft", "known_error": "In our tests of r²SCAN on nine mostly stiff crystals without moments, the gap's dE/d ln V was on average 1.0 eV from the measured one and its dE/dP 7 meV per GPa, though a soft crystal's error per GPa can be many times that, and those tests say nothing of a magnet's slopes."}, "notes": ["The remaining notes are on the crystal's structure and ground state.", "A non-collinear magnetic order, of which none was calculated, may be lower.", "r²SCAN can choose the wrong magnetic order, or give one to a crystal that really has none."], "caution": "The crystal's structure or ground state is in some doubt; see the notes after the results.", "structure": {"cell": {"a": 5.218, "b": 5.339, "c": 5.957, "alpha": 65.58, "beta": 76, "gamma": 87.61}, "sites": [["Cu", "2i", 0.0577, 0.2408, 0.0027], ["Cu", "2i", 0.1381, 0.7401, 0.4805], ["Cu", "2i", 0.4358, 0.3416, 0.2694], ["O", "2i", 0.1115, 0.5561, 0.2702], ["O", "2i", 0.2759, 0.068, 0.2206], ["O", "2i", 0.2347, 0.8299, 0.7179], ["F", "2i", 0.3808, 0.3499, 0.7297]], "relaxed_in": "r²SCAN", "starting_structure": "a calculated one from the Alexandria database"}, "values": {"gap_slope_with_pressure_meV_per_GPa": 12.7, "gap_slope_with_log_volume_eV": -1.21, "least_direct_gap_slope_with_log_volume_eV": -1.2, "log_moment_slope_with_log_volume": -0.69, "hydrostatic_bulk_modulus_GPa": 95.4}, "ground_state": {"method": "r²SCAN", "program": "dft", "energy_above_hull_meV_per_atom": 108, "band_gap_eV": 0.16, "magnetic_order": "antiferromagnetic"}, "notes_on_the_results": {"notes": ["With 1% less and more volume (steps of 0.01 in ln V), and the shape and atoms relaxed, in the same magnetic order, the pressure changes by +0.95 and −0.96 GPa, which is a bulk modulus of 95.4 GPa. Each 1% of volume changes a by 0.12%, b by 0.52% and c by 0.71%, and the angles too.", "The r²SCAN gap changes by +14 meV when squeezed and by −11 meV when stretched, so dE/d ln V is −1.21 eV and dE/dP is 12.7 meV per GPa.", "The least direct gap changes by +13 meV when squeezed and by −11 meV when stretched, so its dE/d ln V is −1.20 eV and its dE/dP is 12.6 meV per GPa.", "The integral of the spin density's size, which is 0.23 μB per atom, changes by +0.72% when squeezed and by −0.66% when stretched, so d ln m/d ln V is −0.69.", "The remaining notes are on the crystal's structure and ground state.", "Without a U, the gap in r²SCAN of a compound with moments on an open d shell can be several times too narrow."]}, "run_times": {"this_property": ["r²SCAN relaxation in a fixed cell, 11 runs (28 atoms, 144 k-points, spin-polarised): from 32 s (3 steps) to 3.0 min (5 steps) on 16 vCPUs, summing to 18 min.", "r²SCAN single point with band energies, 3 runs (28 atoms, 144 k-points, bands at 239 k-points, spin-polarised): 48 to 56 s each on 16 vCPUs (AMD EPYC), summing to 2.5 min.", "Together these used 5.4 vCPU-hours."]}}